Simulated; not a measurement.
{"formula": "LaCu3Co4O12", "space_group": "Im-3", "property": "electric field gradients and quadrupole couplings", "method": {"name": "r²SCAN+U (U = 3 eV on Cu and 2.3 eV on Co)", "program": "dft", "known_error": "In our tests on 74 crystals, none a known magnet or with a U, 83 quadrupole couplings lay typically 10% from the measured ones, but small ones can be far off, and in four salts with nearly degenerate d orbitals Fe's Mössbauer splittings were mostly 1.6 to 3 times too large."}, "notes": ["The gradients are for atoms at rest. Vzz is the tensor's principal value of largest size. A coupling is the size of eQVzz/h, for the isotope's tabulated quadrupole moment Q (Stone, IAEA, INDC(NDS)-0833, 2021).", "The remaining notes are on the crystal's structure and ground state.", "In a compound of low-spin Fe, Co or Ni without moments, the gap in r²SCAN+U can be too wide as well as too narrow."], "caution": "Some of these results are doubtful; see the notes after them.", "values": {"sites": {"La": {"Vzz_1e21_V_per_m2": 0.52, "asymmetry": 0.4, "isotope": "139La", "quadrupole_coupling_size_MHz": 2.57, "highest_NQR_line_MHz": 0.541}, "Cu": {"Vzz_1e21_V_per_m2": -14.1, "asymmetry": 0.12, "Vzz_axis": "along ⟨100⟩", "isotope": "63Cu", "quadrupole_coupling_size_MHz": 75.0, "highest_NQR_line_MHz": 37.6}, "Co": {"Vzz_1e21_V_per_m2": -1.23, "asymmetry": 0.88, "isotope": "59Co", "quadrupole_coupling_size_MHz": 12.5, "highest_NQR_line_MHz": 2.45}, "O": {"Vzz_1e21_V_per_m2": -13.9, "asymmetry": 0.09, "isotope": "17O", "quadrupole_coupling_size_MHz": 8.63, "highest_NQR_line_MHz": 2.59}}}, "structure": {"cell": {"a": 7.176}, "sites": [["La", "2a", 0, 0, 0], ["Cu", "6b", 0, 0.5, 0.5], ["Co", "8c", 0.25, 0.25, 0.25], ["O", "24g", 0, 0.1767, 0.3108]], "relaxed_in": "r²SCAN+U (U = 3 eV on Cu and 2.3 eV on Co)", "starting_structure": "a calculated one from the Alexandria database"}, "ground_state": {"method": "r²SCAN+U", "program": "dft", "energy_above_hull_meV_per_atom": 31, "magnetic_order": "none"}, "notes_on_the_results": {"notes": ["Among the atoms of Cu, Vzz lies along 3 different directions.", "By Löwdin's projections, Cu's d orbitals hold 9.20 electrons, and dxy + dx²−y² − (dxz + dyz)/2 − dz² is −0.70, with z along the axis of Vzz. These counts move charge from anions to cations, so they compare only between sites with like neighbours, and to about 0.03 electron. A positive imbalance makes Vzz more positive, but uneven p orbitals, which aren't counted, often outweigh it.", "Where the asymmetry is near 1, Vzz's sign and axis say little.", "The remaining notes are on the crystal's structure and ground state.", "It has no moments but a trace, of 0.07 μB. Its two spins still fill differently shaped orbitals. That is a mixture of low and high spin, which this method can give near a spin crossover, and which may not be real."]}, "run_times": {"this_property": ["r²SCAN+U single point with electric field gradients (20 atoms, 6×6×6 k-mesh, spin-polarised): 51 s on 16 vCPUs (AMD EPYC).", "r²SCAN+U single point (20 atoms, 6×6×6 k-mesh, spin-polarised): 71 s on 16 vCPUs (AMD EPYC).", "Together these used 33 vCPU-minutes."]}}